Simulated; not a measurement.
{"material": "amorphous Ti₀.₈Sc₀.₂O₁.₉ on Si", "family": "amorphous insulators on silicon, germanium and other cubic channels", "design": {"channel": "Si", "host": "Ti", "guest": "Sc", "share": 0.2, "nitrogen": 0}, "what": "one cell of amorphous Ti₀.₈Sc₀.₂O₁.₉", "formula": "Sc8Ti32O76", "method": "Quenched from the melt with the learned potential PET-MAD, which also gave the vibrations, and relaxed with its cell in r²SCAN (our DFT code). The gap with vibrations is from one snapshot, so its difference from the gap at rest is noisy. A gap is at Γ. It passes over one filled level for every 20 anions, and up to as many empty ones that are spread over fewer than ten atoms. The number of empty levels that are passed over is 1 in r²SCAN, 1 in HSE06, and in dielectric-dependent PBE0 0 at rest and 4 in the snapshot. So those four gaps may not all end on the same level. With no empty level passed over in each, and the same filled ones, the gaps would be 3.40, 4.60, 4.99 and 4.34 eV. Our DFT code is version 0.2.0, and VASP is version 6.6.1, in our patched build r10. PET-MAD gives forces in two ways, as the gradient of its energy and by a quicker direct prediction, which needn't agree with it. This cell was quenched with the gradient, and the glasses in the method's own check against measurements with the direct forces. The optical permittivity is from r²SCAN in VASP.", "check_against_measurements": {"summary": "This method failed its check, against internal photoemission from one group on 12 channels and photoemission from seven groups on silicon. Between channels, a change in the insulator's conduction edge over the channel's valence edge was 0.68 eV off (root mean square), where 0.5 was allowed and predicting no change gives 0.70. A change of insulator was 0.69 eV off for electrons, against 0.64, and 0.87 for holes, against 0.92. Without silica, both were about twice as far off as predicting no change. Against internal photoemission, the conduction edges of insulators other than silica lay 0.5 eV too low on silicon, on average, and 0.5 eV too high on germanium. Barriers for holes were 0.7 eV too high on average, and Al₂O₃'s and HfO₂'s on silicon 0.9 to 2.3 eV too high. Nine of the alloy channels weren't compared, SiGe among them. The channel's gap, which the barrier for electrons subtracts, is unchecked, as are the density, the permittivity and the bonds.", "properties": {}}, "caveats": ["By our own rule, a cell is partly crystallised if its cations' strongest Bragg peak is over half a perfect crystal's. Glassy ones have 0.15 to 0.4 of it, and some lie between.", "The hybrid's gaps of these glasses can miss those of real films by about 2 eV either way. Silica's is 9.9 eV against a measured 8.9 (Afanas'ev and Stesmans, 2000)."], "quench_ps": 14.7, "partly_crystallised": false, "density_g_cm3": 3.451, "optical_permittivity_zz": 4.725, "gap_ev": {"r2scan": 3.406, "hse06": 4.601, "dielectric_dependent_pbe0": 4.993, "dielectric_dependent_pbe0_with_vibrations": null}, "cations": {"Sc": {"anions_around": 6.0, "median_bond_angstrom": 2.141}, "Ti": {"anions_around": 5.344, "median_bond_angstrom": 1.911}}, "largest_force_left_ev_angstrom": 0.062, "structure_from_learned_potential": {"lattice_angstrom": [[11.436, 0.0, 0.0], [0.0, 11.436, 0.0], [0.0, 0.0, 11.436]], "sites_fractional": [["O", 0.207, 0.9821, 0.4372], ["O", 0.3711, 0.2142, 0.9173], ["O", 0.099, 0.6155, 0.7461], ["O", 0.5646, 0.2471, 0.5954], ["O", 0.5663, 0.2003, 0.3491], ["O", 0.6608, 0.9443, 0.1456], ["O", 0.8971, 0.5756, 0.6258], ["Ti", 0.0679, 0.5061, 0.6416], ["O", 0.7927, 0.0514, 0.3012], ["O", 0.6371, 0.1753, 0.7842], ["O", 0.4723, 0.7286, 0.9628], ["O", 0.6922, 0.8917, 0.4249], ["O", 0.8701, 0.3304, 0.1178], ["O", 0.6755, 0.6958, 0.0899], ["Ti", 0.6972, 0.7814, 0.7882], ["O", 0.6008, 0.4516, 0.337], ["Ti", 0.1505, 0.7164, 0.1689], ["Ti", 0.3679, 0.9428, 0.1576], ["O", 0.1379, 0.214, 0.8055], ["O", 0.5035, 0.7065, 0.502], ["O", 0.4806, 0.0299, 0.2501], ["Ti", 0.1196, 0.3726, 0.8917], ["Ti", 0.066, 0.2962, 0.4096], ["Ti", 0.6294, 0.334, 0.7518], ["Ti", 0.1217, 0.0285, 0.2621], ["O", 0.4522, 0.5752, 0.2437], ["Ti", 0.8945, 0.7363, 0.6301], ["O", 0.3167, 0.5964, 0.4212], ["O", 0.0806, 0.8208, 0.8634], ["Sc", 0.4058, 0.3787, 0.9318], ["Ti", 0.6106, 0.8884, 0.5566], ["Ti", 0.0914, 0.1125, 0.9825], ["O", 0.0838, 0.1704, 0.3165], ["O", 0.7143, 0.4204, 0.6486], ["O", 0.9686, 0.3786, 0.315], ["O", 0.22, 0.0378, 0.9334], ["Sc", 0.3625, 0.4055, 0.6424], ["O", 0.8065, 0.5412, 0.4178], ["O", 0.6608, 0.1884, 0.1276], ["O", 0.1155, 0.1846, 0.5511], ["Ti", 0.1743, 0.8492, 0.7248], ["O", 0.2213, 0.8699, 0.1895], ["Sc", 0.9325, 0.6455, 0.3544], ["O", 0.3362, 0.1796, 0.4277], ["O", 0.7552, 0.3257, 0.4372], ["Sc", 0.7907, 0.4251, 0.274], ["O", 0.6835, 0.3787, 0.9028], ["O", 0.0098, 0.3917, 0.7656], ["O", 0.468, 0.4324, 0.5], ["Ti", 0.4539, 0.8688, 0.8572], ["Ti", 0.2507, 0.0935, 0.5419], ["Ti", 0.8281, 0.4416, 0.5408], ["Sc", 0.1038, 0.839, 0.4663], ["O", 0.8946, 0.1715, 0.6964], ["O", 0.063, 0.567, 0.4801], ["O", 0.0558, 0.042, 0.1195], ["O", 0.909, 0.7832, 0.4679], ["Ti", 0.5901, 0.8345, 0.0653], ["O", 0.6629, 0.0146, 0.6392], ["O", 0.0996, 0.2785, 0.0265], ["Ti", 0.7864, 0.1025, 0.793], ["Ti", 0.3982, 0.1719, 0.286], ["O", 0.2617, 0.4298, 0.866], ["O", 0.3243, 0.7988, 0.7872], ["O", 0.4695, 0.9871, 0.5512], ["O", 0.8886, 0.5621, 0.2002], ["Ti", 0.1789, 0.5395, 0.3712], ["Sc", 0.0114, 0.6462, 0.8974], ["O", 0.0557, 0.493, 0.9778], ["O", 0.3769, 0.581, 0.6721], ["O", 0.1953, 0.3803, 0.3824], ["O", 0.9815, 0.0458, 0.8891], ["O", 0.4243, 0.3123, 0.1958], ["Ti", 0.9326, 0.8936, 0.8861], ["O", 0.0061, 0.9431, 0.346], ["Sc", 0.6749, 0.5499, 0.9718], ["O", 0.1081, 0.7178, 0.3308], ["Ti", 0.0309, 0.2477, 0.6815], ["O", 0.8611, 0.8429, 0.0146], ["O", 0.7375, 0.7828, 0.6258], ["Ti", 0.8479, 0.7019, 0.0992], ["O", 0.6745, 0.4277, 0.1259], ["O", 0.2808, 0.0864, 0.2066], ["O", 0.0321, 0.8366, 0.6356], ["O", 0.9709, 0.3561, 0.5518], ["O", 0.8016, 0.9443, 0.7991], ["Ti", 0.5953, 0.3163, 0.4515], ["O", 0.1422, 0.54, 0.2136], ["O", 0.3509, 0.1837, 0.6631], ["Ti", 0.3018, 0.1199, 0.8179], ["O", 0.6622, 0.6398, 0.8257], ["Ti", 0.6505, 0.0775, 0.2381], ["O", 0.4601, 0.7986, 0.1761], ["O", 0.4314, 0.944, 0.0141], ["O", 0.62, 0.8744, 0.906], ["O", 0.8776, 0.7455, 0.7966], ["O", 0.8462, 0.5986, 0.9758], ["Ti", 0.3909, 0.7243, 0.6359], ["Ti", 0.5167, 0.0966, 0.6564], ["Ti", 0.4182, 0.6566, 0.0924], ["Ti", 0.4719, 0.5746, 0.4146], ["O", 0.4848, 0.5046, 0.0363], ["Sc", 0.0223, 0.4202, 0.1377], ["O", 0.2436, 0.7799, 0.5834], ["O", 0.2129, 0.9999, 0.6877], ["O", 0.4837, 0.3893, 0.7756], ["O", 0.0264, 0.7135, 0.078], ["O", 0.5331, 0.8101, 0.712], ["O", 0.4401, 0.022, 0.7912], ["Ti", 0.8422, 0.9031, 0.3504], ["Ti", 0.5238, 0.4354, 0.1914], ["O", 0.8071, 0.1762, 0.9315], ["O", 0.1924, 0.4123, 0.6228], ["Ti", 0.7486, 0.2827, 0.0331], ["O", 0.8471, 0.78, 0.2527], ["O", 0.2676, 0.6636, 0.0706]]}, "structure_after_r2scan": {"lattice_angstrom": [[11.481, -0.075, 0.061], [-0.075, 11.294, 0.011], [0.061, 0.011, 11.533]], "sites_fractional": [["O", 0.2036, 0.985, 0.4289], ["O", 0.3786, 0.2107, 0.9183], ["O", 0.1017, 0.6241, 0.7493], ["O", 0.5591, 0.2419, 0.595], ["O", 0.5669, 0.199, 0.3476], ["O", 0.6608, 0.9439, 0.1436], ["O", 0.9037, 0.5723, 0.6313], ["Ti", 0.0729, 0.511, 0.647], ["O", 0.7826, 0.047, 0.3125], ["O", 0.6692, 0.169, 0.7699], ["O", 0.4697, 0.7282, 0.9623], ["O", 0.6923, 0.8571, 0.4107], ["O", 0.8673, 0.3307, 0.1343], ["O", 0.6737, 0.6959, 0.0901], ["Ti", 0.6939, 0.7832, 0.7865], ["O", 0.6023, 0.4519, 0.3387], ["Ti", 0.1474, 0.7184, 0.1665], ["Ti", 0.3661, 0.9446, 0.153], ["O", 0.1429, 0.2178, 0.812], ["O", 0.5042, 0.7096, 0.5053], ["O", 0.4783, 0.0287, 0.2483], ["Ti", 0.1244, 0.377, 0.8971], ["Ti", 0.0698, 0.2977, 0.4122], ["Ti", 0.633, 0.3251, 0.7535], ["Ti", 0.1221, 0.0322, 0.2606], ["O", 0.4554, 0.577, 0.2458], ["Ti", 0.8988, 0.7332, 0.6298], ["O", 0.3204, 0.602, 0.4199], ["O", 0.0725, 0.8253, 0.8628], ["Sc", 0.42, 0.3771, 0.9279], ["Ti", 0.6162, 0.8407, 0.5405], ["Ti", 0.0866, 0.1157, 0.984], ["O", 0.0857, 0.1771, 0.3112], ["O", 0.7232, 0.4146, 0.6586], ["O", 0.9718, 0.3868, 0.3227], ["O", 0.2137, 0.0415, 0.9361], ["Sc", 0.3623, 0.3871, 0.6396], ["O", 0.8127, 0.5408, 0.424], ["O", 0.6633, 0.184, 0.1258], ["O", 0.1233, 0.1897, 0.5467], ["Ti", 0.1717, 0.8483, 0.7258], ["O", 0.2194, 0.873, 0.186], ["Sc", 0.9362, 0.6441, 0.3519], ["O", 0.3349, 0.1911, 0.4224], ["O", 0.7532, 0.3241, 0.4435], ["Sc", 0.7917, 0.4241, 0.2794], ["O", 0.6594, 0.3736, 0.9118], ["O", 0.0175, 0.3985, 0.7707], ["O", 0.4667, 0.4306, 0.4983], ["Ti", 0.4521, 0.8666, 0.856], ["Ti", 0.2655, 0.0869, 0.5354], ["Ti", 0.833, 0.4365, 0.5443], ["Sc", 0.103, 0.8406, 0.4665], ["O", 0.9187, 0.1732, 0.6932], ["O", 0.0713, 0.577, 0.4871], ["O", 0.0537, 0.0425, 0.12], ["O", 0.9098, 0.7818, 0.4667], ["Ti", 0.5901, 0.8353, 0.0614], ["O", 0.6255, 0.9904, 0.6008], ["O", 0.0974, 0.28, 0.0309], ["Ti", 0.8208, 0.1159, 0.8032], ["Ti", 0.3981, 0.174, 0.2833], ["O", 0.2693, 0.4307, 0.8808], ["O", 0.3194, 0.7964, 0.789], ["O", 0.4104, 0.0098, 0.5492], ["O", 0.8846, 0.5633, 0.2014], ["Ti", 0.1795, 0.5464, 0.3729], ["Sc", 0.0076, 0.6452, 0.8998], ["O", 0.0576, 0.4966, 0.9832], ["O", 0.37, 0.5738, 0.668], ["O", 0.1979, 0.3872, 0.3878], ["O", 0.9696, 0.0512, 0.8918], ["O", 0.4276, 0.3128, 0.1939], ["Ti", 0.9249, 0.8936, 0.8801], ["O", 0.0051, 0.9467, 0.3461], ["Sc", 0.6709, 0.5493, 0.9728], ["O", 0.1089, 0.7226, 0.3295], ["Ti", 0.0551, 0.2552, 0.6783], ["O", 0.8545, 0.8396, 0.0074], ["O", 0.7368, 0.7707, 0.6223], ["Ti", 0.8455, 0.7003, 0.0997], ["O", 0.6776, 0.4324, 0.1289], ["O", 0.2816, 0.0896, 0.2036], ["O", 0.0308, 0.8353, 0.634], ["O", 0.9761, 0.36, 0.5537], ["O", 0.8006, 0.9532, 0.7892], ["Ti", 0.5933, 0.3132, 0.4529], ["O", 0.1362, 0.5435, 0.2177], ["O", 0.3414, 0.1955, 0.6699], ["Ti", 0.3012, 0.123, 0.8195], ["O", 0.6598, 0.6407, 0.8279], ["Ti", 0.6477, 0.0745, 0.2392], ["O", 0.4592, 0.8003, 0.1724], ["O", 0.4292, 0.9456, 0.0096], ["O", 0.619, 0.876, 0.9029], ["O", 0.8714, 0.7463, 0.7927], ["O", 0.8438, 0.5945, 0.9765], ["Ti", 0.3832, 0.7205, 0.6422], ["Ti", 0.5067, 0.0854, 0.6452], ["Ti", 0.4165, 0.6563, 0.0935], ["Ti", 0.4719, 0.5724, 0.4141], ["O", 0.487, 0.5065, 0.0402], ["Sc", 0.0217, 0.4186, 0.141], ["O", 0.2421, 0.78, 0.5844], ["O", 0.2074, 0.999, 0.6905], ["O", 0.4843, 0.3825, 0.7674], ["O", 0.0237, 0.7155, 0.0762], ["O", 0.5279, 0.802, 0.7143], ["O", 0.4378, 0.0204, 0.7865], ["Ti", 0.8459, 0.9001, 0.3502], ["Ti", 0.5274, 0.4375, 0.1931], ["O", 0.8282, 0.212, 0.9316], ["O", 0.1897, 0.4038, 0.6328], ["Ti", 0.7483, 0.2891, 0.0404], ["O", 0.8566, 0.7822, 0.2479], ["O", 0.2663, 0.6619, 0.0741]]}, "notes_on_the_results": {"why_null": "Values of dielectric_dependent_pbe0_with_vibrations that aren't known to be sound are left out."}, "run_times": ["r²SCAN and HSE06 on the channel's crystal in our DFT code (8 atoms): 26 s on 16 vCPUs (Intel Xeon).", "melt and quench of the insulator on the channel with PET-MAD, 10 runs (220 atoms): 549 to 1,225 s each on 16 vCPUs (AMD EPYC, Intel Xeon).", "r²SCAN relaxation of the stack in our DFT code, 10 runs (220 atoms): 139 to 567 s each on 16 vCPUs (AMD EPYC, Intel Xeon).", "melt, quench and vibrations of the glass with PET-MAD, on its energy's gradient, 6 runs (116 atoms): 4,211 to 4,891 s each on 4 vCPUs (AMD EPYC).", "r²SCAN relaxation of the glass in our DFT code, 6 runs (116 atoms): 177 to 601 s each on 16 vCPUs (AMD EPYC, Intel Xeon).", "levels of the glass in our DFT code, once with HSE06 and twice with dielectric-dependent PBE0, 6 runs (116 atoms): 321 to 1,067 s each on 16 vCPUs (AMD EPYC, Intel Xeon)."]}